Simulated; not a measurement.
{"formula": "Ca4RuO6", "space_group": "R-3c", "property": "orbital make-up of the electronic states", "method": {"name": "r²SCAN, with Löwdin's projections of the states", "program": "our DFT code", "known_error": "In our tests on 61 crystals, our DFT code and VASP agreed within 0.05 eV on a centre and 1 point on a share nine times in ten, but another choice of orbitals often changes a share by 10 to 60% of itself, and typically moves a centre by 0.1 eV, or by 0.3 for an early metal's d and 0.7 for a metal's p."}, "notes": ["Our DFT code projects the states on free atoms' orbitals, made orthogonal by Löwdin's method, and our own script averages over energy, so counts and shares are approximate.", "A shell's centre is the mean energy of the middle 80% of its filled states, over all its element's atoms, and its marks are the means around their 10% and 90% points. Its count includes its share of the bonds, so a formally empty shell has one too.", "What a shell has below the lowest energy that is counted, as in the 2s bands of N, O and F, is left out, so its count can be short.", "Energies are from the valence-band top, and states are counted down to −12 eV. A shell may have gaps between its marks, so its centre is a mean and needn't be a level. Weight in a distant band can pull a mark far out, and the centre too.", "The shares of the highest filled and the lowest empty state are means over any states that are degenerate with them. Those within 0.3 eV can differ, since a flatter band nearby can outweigh that state.", "The rest of the states lies in shells that aren't named, such as most elements' outer s, or in no orbital, as between the atoms. Most metals' empty p shells aren't projected on, so their neighbours' counts and shares take in part of that weight.", "The empty d shell of Ca is projected on for the shares, and not for the counts.", "The d shell of Ca is wide enough to take in part of the neighbours' states, so its weight in the filled states can be too high.", "The remaining notes are on the crystal's structure and ground state.", "r²SCAN can choose the wrong magnetic order, or give one to a crystal that really has none."], "caution": "The crystal's structure or ground state is in some doubt; see the notes after the results.", "values": {"filled_shells": {"Ru 4d": {"electrons_per_atom": 5.9, "centre_eV": -4.08, "lower_mark_eV": -6.1, "upper_mark_eV": -0.6}, "O 2p": {"electrons_per_atom": 5.2, "centre_eV": -3.66, "lower_mark_eV": -5.7, "upper_mark_eV": -2.1}}, "shares_within_0.3_eV_of_the_valence_band_top_percent": {"Ru 4d": 57, "O 2p": 34, "Ca 3d": 6, "the rest": 3}, "shares_within_0.3_eV_of_the_conduction_band_bottom_percent": {"Ru 4d": 66, "O 2p": 26, "Ca 3d": 4, "the rest": 3}, "shares_of_the_highest_filled_state_percent": {"Ru 4d": 56, "O 2p": 40, "Ca 3d": 2, "the rest": 2}, "shares_of_the_lowest_empty_state_percent": {"Ru 4d": 67, "O 2p": 24, "Ca 3d": 6, "the rest": 2}}, "structure": {"cell": {"a": 9.36, "c": 11.048}, "sites": [["Ca", "6a", 0, 0, 0.25], ["Ca", "18e", 0.3591, 0, 0.25], ["Ru", "6b", 0, 0, 0], ["O", "36f", 0.0331, 0.1915, 0.397]], "relaxed_in": "r²SCAN", "starting_structure": "a calculated one from the Alexandria database"}, "ground_state": {"method": "r²SCAN", "program": "our DFT code", "energy_above_hull_meV_per_atom": 15, "magnetic_order": "antiferromagnetic"}, "notes_on_the_results": {"notes": ["The remaining notes are on the crystal's structure and ground state.", "Without a U, the gap in r²SCAN of a compound with moments on an open d shell can be several times too narrow.", "The ground state leaves out spin–orbit coupling, which is strong on Ru, and can change or remove the moments, and with them the order and any gap."]}, "run_times": {"this_property": ["Our DFT code, r²SCAN single point with density of states, 2 runs (22 atoms, 5×5×5 k-mesh, 9×9×9 k-mesh for the density of states, spin-polarised): 42 to 81 s each on 16 vCPUs (AMD EPYC).", "Of these, the runs added for the analysis of the shells used 22 vCPU-minutes.", "Of these, the runs added for the analysis of the band edges used 11 vCPU-minutes."]}}